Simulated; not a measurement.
{"formula": "BaLaRh2In4", "space_group": "Amm2", "property": "orbital make-up of the electronic states", "method": {"name": "r²SCAN, with Löwdin's projections of the states", "program": "our DFT code", "known_error": "In our tests on 61 crystals, our DFT code and VASP agreed within 0.05 eV on a centre and 1 point on a share nine times in ten, but another choice of orbitals often changes a share by 10 to 60% of itself, and typically moves a centre by 0.1 eV, or by 0.3 for an early metal's d and 0.7 for a metal's p."}, "notes": ["Our DFT code projects the states on free atoms' orbitals, made orthogonal by Löwdin's method, and our own script averages over energy, so counts and shares are approximate.", "A shell's centre is the mean energy of the middle 80% of its filled states, over all its element's atoms, and its marks are the means around their 10% and 90% points. Its count includes its share of the bonds, so a formally empty shell has one too.", "Energies are from the Fermi level, and states are counted down to −12 eV, or −17 for Ba 5p, La 5d, In 5s and In 5p. A shell may have gaps between its marks, so its centre is a mean and needn't be a level. Weight in a distant band can pull a mark far out, and the centre too.", "Densities of states are of both spins, and are converged to about 5%, except beside narrow peaks and in dips. Those at the Fermi level are averaged over about 0.1 eV, so beside a steep edge they take in its tail.", "The rest of the states lies in shells that aren't named, such as most elements' outer s, or in no orbital, as between the atoms. Most metals' empty p shells aren't projected on, so their neighbours' counts and shares take in part of that weight.", "The empty d shell of Ba is projected on for the shares, and not for the counts.", "The d shells of Ba and La are wide enough to take in part of the neighbours' states, so their weight in the filled states and at the Fermi level can be too high.", "The f shell of La is empty in the free atom, so its count is mixed in from other states, and its weight in the filled states and at the Fermi level depends much on the projection.", "These states are calculated without spin–orbit coupling, which would split Ba 5p and In 5p."], "structure": {"cell": {"a": 8.033, "b": 4.581, "c": 10.572}, "sites": [["Ba", "2a", 0, 0, 0], ["La", "2b", 0.5, 0, 0.1089], ["Rh", "2a", 0, 0, 0.2661], ["Rh", "2b", 0.5, 0, 0.8589], ["In", "4c", 0.2018, 0, 0.7142], ["In", "4c", 0.3042, 0, 0.3989]], "relaxed_in": "r²SCAN", "starting_structure": "a calculated one from the Open Quantum Materials Database"}, "values": {"filled_shells": {"Ba 5p": {"electrons_per_atom": 5.9, "centre_eV": -13.53, "lower_mark_eV": -13.8, "upper_mark_eV": -12.1}, "La 5d": {"electrons_per_atom": 2.1, "centre_eV": -2.63, "lower_mark_eV": -6.1, "upper_mark_eV": -0.5}, "La 4f": {"electrons_per_atom": 0.2, "centre_eV": -1.74, "lower_mark_eV": -3.5, "upper_mark_eV": -0.4}, "Rh 4d": {"electrons_per_atom": 8.5, "centre_eV": -2.23, "lower_mark_eV": -3.5, "upper_mark_eV": -1.1}, "In 5s": {"electrons_per_atom": 1.2, "centre_eV": -5.87, "lower_mark_eV": -7.7, "upper_mark_eV": -2.5}, "In 5p": {"electrons_per_atom": 2.1, "centre_eV": -2.66, "lower_mark_eV": -6.7, "upper_mark_eV": -0.6}}, "states_at_the_fermi_level_per_eV_per_atom": 0.37, "mean_states_per_eV_per_atom_in_ranges_from_the_fermi_level": {"−1.5 to 0 eV": 0.63, "−0.3 to 0 eV": 0.36, "0 to 0.3 eV": 0.39, "0 to 1.5 eV": 0.5}, "shares_at_the_fermi_level_percent": {"In 5p": 37, "Rh 4d": 22, "La 5d": 15, "Ba 5d": 9, "In 5s": 7, "La 4f": 2, "the rest": 8}, "states_at_the_fermi_level_per_eV_per_atom_of_its_element": {"Ba 5d": 0.27, "La 5d": 0.45, "La 4f": 0.059, "Rh 4d": 0.33, "In 5s": 0.049, "In 5p": 0.28}}, "ground_state": {"method": "r²SCAN", "program": "our DFT code", "energy_above_hull_meV_per_atom": 33, "magnetic_order": "none"}, "notes_on_the_results": {"notes": ["Within 1.5 eV of the Fermi level the density of states, per eV and atom and averaged over about 0.1 eV, is highest (1.17) at the lower end of that range. Within 1.5 eV of the Fermi level it is lowest (0.35) at −0.05 eV."]}, "run_times": {"this_property": ["Our DFT code, r²SCAN single point with density of states, 2 runs (8 atoms, 405 k-points, 2,048-point k-mesh for the density of states): 56 to 68 s each on 16 vCPUs (AMD EPYC).", "Of these, the runs added for the analysis of the shells (methods run: r²SCAN) used 15 vCPU-minutes.", "Of these, the runs added for the analysis of the Fermi level (methods run: r²SCAN) used 18 vCPU-minutes.", "A calculation may also rest on runs that weren't added for it."]}}